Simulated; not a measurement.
{"material": "amorphous SiO₂/largely crystalline HfO₂ with an oxide layer of 50% Ba and 50% Pa", "family": "dipole layers between amorphous silica and largely crystalline hafnia", "design": {"dopant": "Ba", "codopant": "Pa", "share": 50}, "added_cations_1e14_per_cm2": {"Ba": 3.63, "Pa": 3.63}, "method": "Learned potentials made this structure. NEP89 quenched the two films, and PET-MAD relaxed them, and then, with every mass set to 25 u, melted the middle of the stack at 5000 K, held it at 3200 K for 4.5 ps, cooled it to 1400 K in 9 ps and then to 100 K, and relaxed it. r²SCAN at 500 eV (PAW, Γ point, dipole correction) then relaxed it for up to 12 steps, towards 0.12 eV/Å. Atoms tagged 0 stayed where the potentials put them, and those tagged 2 moved as one body. The undoped stacks' and crystalline oxides' values were calculated beforehand in the DFT code, with the same PAW files. A threshold shift is the vacuum step of a blank, which is the same stack with a layer of HfO₂, less this stack's.", "check_against_measurements": "This method missed its check: for six elements, differences between mean shifts were 0.32 V off, where 0.25 was allowed and predicting no change gives 0.44. That supports a large change's direction, and not its size. The other quantities are unchecked. No measured shift was compared for Ba. No measured shift was compared for Pa.", "limits": "There is no silicon channel, gate metal or fixed charge, and the layer was put at the interface by hand. The potentials have no explicit long-range electrostatics. PET-MAD's energies favour large dipoles more than r²SCAN's do, so it probably exaggerates differences between layers. The slab's free faces can set its gap. The melt's height is fixed by an assumed volume for each oxide, which the added thickness mostly repeats.", "note": "This is one small glass. Its step scatters from glass to glass by 0.6 to 1.2 V, depending on the layer, so only the mean of many is a prediction. A state's shares are as the DFT code divides it among the atoms, and another division would give other shares.", "zero_of_the_shifts": "The blank only adds HfO₂ to HfO₂, which should shift nothing, yet its vacuum step lies 0.26 ± 0.05 V from that of the stack with no layer, for an unknown cause. So the zero of these shifts is unsure by about that much, and those from the blank were mostly more negative than the measured ones.", "threshold_shift_of_all_cells_V": {"mean": -0.665, "standard_error": 0.073, "cells": 128, "mean_from_the_stack_with_no_layer": -0.401}, "r2SCAN": {"vacuum_step_hafnia_less_silica_eV": -1.074, "slab_gap_eV": 3.127, "highest_filled_state_shares": {"O": 0.95, "Si": 0.0, "Hf": 0.04, "Ba": 0.0, "Pa": 0.01}, "lowest_empty_state_shares": {"O": 0.11, "Si": 0.0, "Hf": 0.01, "Ba": 0.0, "Pa": 0.88}, "threshold_shift_V": -0.544, "largest_force_left_eV_per_angstrom": 0.563, "dopants": {"Ba": {"effective_coordination_number": 5.66, "oxygen_bond_angstrom": 2.731, "share_of_its_oxygens_on_Si": 0.26, "share_of_its_oxygens_on_Hf": 0.58}, "Pa": {"effective_coordination_number": 5.47, "oxygen_bond_angstrom": 2.186, "share_of_its_oxygens_on_Si": 0.29, "share_of_its_oxygens_on_Hf": 0.41}}, "Si_O_Si_bridges": 45, "oxygens_on_one_Si": 6, "O_O_bonds": 0}, "structure_from_the_learned_potentials": {"cell_angstrom": [10.5, 10.5, 30.0], "elements": "O O O O Si O Si O O O O O Si O O Si Si Si O Si Si O O O Si O Si O O Si O O O Si O O O O O Si Si O O Si O O O O O Si Si O O O O O O Si Si O Si O O O Si Si O O Si O O Si O O Hf Hf O O O O O O O O O Hf Hf O Hf O Hf Hf Hf Hf O O Hf O Hf O O O O O O O O Hf Hf O Hf Hf Hf O O O Hf O O O O O O Hf O Hf O O O O O O Hf Hf O O O Hf O O O O Hf Hf O Ba O O Ba O O O O Ba Pa O O O O Ba O O Pa Pa O Pa", "tags": "1011000011011110101110010000111011011111000100010111010000001110010100101121121211222112121112222122121112122222112222212112111112122121111222121111111111111111111111", "positions_angstrom": [[3.392, 7.438, 10.788], [8.443, 6.073, 7.918], [6.825, 3.478, 10.483], [5.34, 9.851, 12.173], [9.724, 2.888, 8.399], [2.887, 0.908, 8.103], [4.263, 3.494, 7.071], [10.034, 6.24, 5.908], [0.907, 9.453, 10.059], [0.054, 2.385, 14.047], [4.219, 4.968, 6.404], [10.166, 6.684, 10.305], [3.549, 1.781, 9.34], [5.218, 5.601, 10.232], [1.326, 6.963, 12.412], [7.697, 0.242, 5.929], [10.433, 2.444, 12.442], [8.454, 5.959, 6.284], [4.852, 3.125, 18.707], [2.431, 3.697, 11.279], [6.582, 5.036, 10.882], [3.634, 6.554, 8.266], [2.22, 6.694, 6.102], [8.992, 2.037, 9.599], [1.938, 1.7, 7.017], [7.77, 4.581, 5.694], [6.352, 8.117, 6.188], [4.83, 7.526, 6.044], [7.882, 5.764, 10.289], [5.876, 0.138, 10.876], [8.891, 2.778, 12.072], [3.028, 2.708, 6.315], [8.919, 8.835, 9.118], [9.176, 5.735, 9.344], [8.655, 2.882, 7.212], [7.102, 1.098, 11.324], [3.651, 7.779, 13.516], [3.397, 3.755, 12.521], [2.522, 2.247, 10.484], [7.948, 2.358, 10.826], [7.491, 9.409, 8.572], [9.236, 10.458, 5.485], [0.541, 7.594, 8.002], [0.714, 9.859, 11.61], [6.641, 9.567, 5.456], [3.904, 3.24, 8.664], [10.012, 4.357, 9.034], [6.568, 9.62, 9.852], [6.643, 8.289, 7.771], [3.713, 6.119, 9.857], [7.752, 6.014, 13.519], [2.149, 9.442, 12.255], [7.672, 0.173, 7.563], [10.072, 8.794, 12.115], [0.144, 10.117, 7.77], [0.609, 8.67, 5.601], [5.844, 3.1, 6.9], [0.024, 8.908, 8.85], [0.727, 7.261, 6.402], [7.322, 1.73, 5.376], [10.266, 7.172, 11.872], [0.852, 3.579, 11.768], [2.616, 4.987, 10.268], [1.306, 0.767, 5.845], [0.179, 10.134, 6.14], [2.736, 7.888, 12.198], [0.671, 2.4, 7.818], [9.176, 6.466, 12.818], [3.73, 6.478, 6.668], [7.495, 7.1, 5.642], [4.754, 0.963, 10.029], [7.357, 3.101, 6.283], [8.46, 5.398, 17.319], [2.098, 1.894, 20.675], [7.357, 7.088, 24.195], [0.903, 3.543, 20.463], [9.844, 3.612, 19.068], [8.505, 1.838, 24.623], [5.234, 3.248, 15.91], [8.831, 3.589, 22.81], [0.043, 8.834, 20.908], [1.935, 3.266, 18.586], [3.255, 5.334, 24.621], [0.857, 3.585, 22.618], [0.818, 8.837, 24.576], [0.876, 0.166, 20.519], [8.731, 1.713, 19.215], [8.506, 8.836, 24.624], [5.77, 3.583, 20.413], [6.106, 3.59, 22.611], [1.697, 5.164, 17.97], [3.354, 1.816, 18.989], [1.091, 7.05, 20.496], [7.358, 3.588, 24.197], [3.261, 8.842, 24.62], [6.065, 8.839, 24.565], [4.697, 8.84, 23.09], [2.674, 7.925, 19.802], [9.949, 8.838, 23.101], [3.26, 1.838, 24.619], [7.754, 2.586, 17.681], [3.576, 3.588, 22.802], [7.526, 0.016, 16.452], [10.312, 0.292, 18.747], [7.721, 10.424, 19.405], [3.581, 7.089, 22.81], [0.217, 6.586, 18.657], [4.696, 1.84, 23.09], [7.36, 0.087, 24.197], [0.816, 1.84, 24.578], [9.948, 1.839, 23.102], [2.11, 3.587, 24.2], [6.064, 0.213, 20.436], [2.32, 10.406, 19.126], [8.83, 7.091, 22.805], [6.06, 5.339, 24.567], [2.11, 7.088, 24.201], [6.107, 7.087, 22.609], [0.859, 7.091, 22.616], [0.597, 4.74, 16.31], [3.58, 0.091, 22.803], [4.888, 5.364, 21.009], [2.771, 1.36, 17.019], [2.115, 0.088, 24.202], [5.279, 8.868, 20.903], [6.072, 6.956, 20.386], [0.018, 9.611, 15.821], [10.055, 1.761, 20.934], [4.734, 1.75, 20.933], [0.813, 5.342, 24.569], [10.186, 1.661, 16.479], [8.503, 5.341, 24.62], [4.694, 5.338, 23.092], [3.792, 8.823, 18.429], [6.064, 1.841, 24.564], [1.996, 5.233, 20.116], [10.094, 5.362, 21.005], [8.876, 5.502, 19.283], [7.24, 2.142, 20.471], [8.833, 0.088, 22.811], [0.859, 0.087, 22.621], [6.108, 0.087, 22.61], [1.231, 0.148, 17.218], [9.944, 5.341, 23.096], [5.159, 8.518, 16.045], [1.653, 7.342, 15.244], [4.88, 0.152, 18.703], [7.85, 2.252, 15.065], [3.011, 2.618, 14.618], [0.267, 0.86, 11.992], [5.278, 7.425, 18.635], [8.239, 4.962, 14.66], [5.023, 0.608, 14.923], [8.658, 8.659, 17.864], [6.123, 1.601, 16.486], [2.406, 8.99, 17.002], [6.903, 7.195, 14.226], [3.086, 5.987, 16.986], [7.981, 7.269, 19.862], [5.696, 5.803, 16.559], [7.011, 4.956, 19.696], [7.772, 9.937, 13.84], [9.096, 0.489, 14.864], [5.604, 9.1, 14.208], [6.718, 5.297, 12.474], [9.226, 3.722, 16.107]]}, "structure_after_r2SCAN": {"cell_angstrom": [10.5, 10.5, 30.0], "elements": "O O O O Si O Si O O O O O Si O O Si Si Si O Si Si O O O Si O Si O O Si O O O Si O O O O O Si Si O O Si O O O O O Si Si O O O O O O Si Si O Si O O O Si Si O O Si O O Si O O Hf Hf O O O O O O O O O Hf Hf O Hf O Hf Hf Hf Hf O O Hf O Hf O O O O O O O O Hf Hf O Hf Hf Hf O O O Hf O O O O O O Hf O Hf O O O O O O Hf Hf O O O Hf O O O O Hf Hf O Ba O O Ba O O O O Ba Pa O O O O Ba O O Pa Pa O Pa", "tags": "1011000011011110101110010000111011011111000100010111010000001110010100101121121211222112121112222122121112122222112222212112111112122121111222121111111111111111111111", "positions_angstrom": [[3.375, 7.525, 10.641], [8.443, 6.073, 7.918], [6.766, 3.436, 10.503], [5.175, 9.758, 12.142], [9.724, 2.888, 8.399], [2.887, 0.908, 8.103], [4.263, 3.494, 7.071], [10.034, 6.24, 5.908], [0.954, 9.406, 10.044], [0.201, 2.434, 13.9], [4.219, 4.968, 6.404], [10.113, 6.737, 10.246], [3.573, 1.778, 9.356], [5.222, 5.619, 10.285], [1.332, 6.99, 12.212], [7.697, 0.242, 5.929], [10.402, 2.442, 12.328], [8.454, 5.959, 6.284], [4.968, 1.753, 18.161], [2.347, 3.748, 11.34], [6.584, 5.003, 10.891], [3.634, 6.554, 8.266], [2.22, 6.694, 6.102], [8.953, 2.028, 9.577], [1.938, 1.7, 7.017], [7.77, 4.581, 5.694], [6.352, 8.117, 6.188], [4.83, 7.526, 6.044], [7.885, 5.705, 10.285], [5.809, 0.03, 10.903], [8.833, 2.681, 12.045], [3.028, 2.708, 6.315], [8.925, 8.862, 9.133], [9.162, 5.719, 9.33], [8.655, 2.882, 7.212], [7.043, 1.027, 11.317], [3.691, 7.499, 13.307], [2.977, 3.864, 12.804], [2.673, 2.282, 10.607], [7.88, 2.287, 10.804], [7.491, 9.409, 8.572], [9.236, 10.458, 5.485], [0.541, 7.594, 8.002], [0.758, 9.858, 11.569], [6.641, 9.567, 5.456], [3.904, 3.24, 8.664], [10.012, 4.357, 9.034], [6.562, 9.574, 9.851], [6.643, 8.289, 7.771], [3.729, 6.138, 9.849], [7.981, 5.682, 13.536], [2.171, 9.451, 12.267], [7.672, 0.173, 7.563], [10.08, 8.825, 12.1], [0.144, 10.117, 7.77], [0.609, 8.67, 5.601], [5.844, 3.1, 6.9], [0.024, 8.908, 8.85], [0.727, 7.261, 6.402], [7.322, 1.73, 5.376], [10.254, 7.189, 11.802], [0.702, 3.574, 11.493], [2.659, 5.005, 10.325], [1.306, 0.767, 5.845], [0.179, 10.134, 6.14], [2.756, 7.892, 12.083], [0.671, 2.4, 7.818], [9.286, 6.398, 12.802], [3.73, 6.478, 6.668], [7.495, 7.1, 5.642], [4.759, 0.907, 9.989], [7.357, 3.101, 6.283], [8.402, 4.388, 16.905], [1.936, 0.768, 20.134], [7.222, 5.996, 23.759], [0.859, 2.501, 20.029], [9.85, 2.527, 18.626], [8.37, 0.746, 24.187], [5.172, 2.484, 15.413], [8.696, 2.498, 22.374], [-0.101, 7.783, 20.485], [2.167, 2.454, 18.265], [3.12, 4.242, 24.185], [0.722, 2.493, 22.181], [0.683, 7.746, 24.14], [0.699, -0.905, 20.027], [8.597, 0.67, 18.881], [8.371, 7.744, 24.187], [5.669, 2.461, 19.991], [5.971, 2.498, 22.174], [1.863, 4.385, 17.775], [3.195, 0.651, 18.48], [0.943, 6.04, 20.108], [7.222, 2.496, 23.761], [3.126, 7.75, 24.184], [5.93, 7.748, 24.128], [4.562, 7.748, 22.654], [2.482, 6.708, 19.084], [9.814, 7.747, 22.665], [3.125, 0.747, 24.183], [7.83, 1.633, 17.292], [3.441, 2.496, 22.366], [7.27, -0.935, 15.741], [10.088, -0.707, 18.272], [7.445, 9.463, 18.77], [3.446, 5.997, 22.374], [0.126, 5.518, 18.312], [4.561, 0.748, 22.654], [7.225, -1.005, 23.76], [0.681, 0.748, 24.142], [9.813, 0.747, 22.666], [1.975, 2.495, 23.764], [5.847, -0.896, 19.942], [2.07, 9.282, 18.561], [8.694, 5.999, 22.369], [5.925, 4.247, 24.131], [1.975, 5.996, 23.765], [5.972, 5.995, 22.172], [0.724, 5.999, 22.18], [0.719, 3.902, 16.184], [3.445, -1.001, 22.367], [4.783, 4.25, 20.54], [2.488, 0.412, 16.571], [1.98, -1.004, 23.766], [5.185, 7.751, 20.511], [5.98, 5.87, 19.952], [-0.409, 8.559, 15.396], [9.922, 0.683, 20.523], [4.564, 0.668, 20.48], [0.678, 4.251, 24.132], [10.227, 0.608, 15.767], [8.368, 4.249, 24.184], [4.559, 4.246, 22.656], [3.641, 7.594, 17.653], [5.929, 0.749, 24.128], [1.892, 4.228, 19.926], [9.955, 4.268, 20.589], [8.803, 4.444, 18.89], [7.104, 1.013, 20.144], [8.698, -1.004, 22.374], [0.724, -1.005, 22.185], [5.973, -1.004, 22.174], [0.994, -0.893, 16.713], [9.809, 4.25, 22.66], [4.96, 7.664, 15.837], [1.557, 6.06, 14.744], [4.622, -1.038, 18.271], [7.909, 1.462, 14.739], [3.039, 1.569, 14.078], [0.295, 0.849, 11.911], [5.302, 6.382, 18.186], [8.606, 4.408, 14.29], [4.895, -0.171, 14.88], [8.226, 7.551, 17.23], [6.094, 0.932, 16.251], [2.174, 8.005, 16.287], [7.227, 6.688, 14.566], [3.163, 5.405, 16.76], [7.892, 6.184, 19.419], [5.65, 4.936, 16.015], [6.963, 3.798, 19.308], [7.596, 9.14, 13.214], [8.954, -0.452, 14.384], [5.665, 8.512, 14.121], [6.76, 5.278, 12.485], [9.385, 2.896, 15.715]]}, "run_times": ["melt and quench of 2 cells with the learned potential PET-MAD, 64 runs (166 atoms): 2,533 to 7,048 s each on 4 vCPUs (AMD EPYC, Intel Xeon).", "r²SCAN relaxation, 128 runs (166 atoms): 292 to 1,799 s each on 16 vCPUs (AMD EPYC, Intel Xeon).", "HSE06 single point, 4 runs (166 atoms): 450 to 884 s each on 16 vCPUs (AMD EPYC, Intel Xeon)."]}